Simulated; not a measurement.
{"capacitor": "A film of polar (Pca2₁) HfO₂ (001), 8 cation planes thick, at the polar bulk's lattice, between W(110) electrodes, with 1/2 O removed and 1/2 N added for each outermost cation at the top face", "model": "It's a periodic stack at 0 K, which starts as one domain with abrupt, coherent interfaces, though the search may move their outermost anions. One slab of the electrode joins the film's top to the next image's bottom, which shorts the capacitor. The cell's area is 78.5 Å², each plane has 6 of the film's cations, and the electrodes are strained onto it. Unless a change is named, the film starts stoichiometric, with each face ending in half of a plane of O, one for each outermost cation. Polarisation is counted from the cubic fluorite's, with every O kept between its two planes of cations.", "method": "Plane-wave PAW DFT in VASP 6.6.1 at 520 eV, with 2 irreducible k-points, Gaussian smearing of 0.15 eV and no spin. For each face the learned potential PET-MAD proposed structures, from a basin-hopping search of the registry and the outermost atoms' places, at one orientation of the electrode. Where it found several low ones, they were ranked by three DFT steps each, in a film of 6 cation planes whose middle was held as in the bulk. The whole stack's atoms and its third cell vector were then relaxed in r²SCAN+rVV10, with PET-MAD proposing the steps. Every other method is a single point on that structure. A barrier is the distance from the Fermi level to the film's band edge, extrapolated to its outermost cations along the straight line of the electrostatic potential at its middle's atoms, whose slope is the field. In a polar (001) fluorite that line is fitted with a tail from each face, which falls to 31% a plane, so its field is the one that the middle would have without the faces' distortions. r²SCAN+rVV10's edges are those of a crystal that repeats the film's middle, on a Γ-centred mesh and without spin–orbit coupling. Each other method's edges are those, moved by its difference from r²SCAN+rVV10 in the bulk. r²SCAN+rVV10, PBEsol, LDA and RPBE, whose gaps are too small, are each self-consistent in the whole stack, as is TASK, whose gap is wider. The values with HSE06's edges keep r²SCAN+rVV10's potential and Fermi level in the stack. The polarisation is the Berry phase of the crystal that repeats the middle, and the displacement field adds the electrons' response to the film's field, by PBEsol's optical permittivity. A layer's offset is null where it lacks a fifth or more of the bulk's anions. A contact is a pair within 1.2 times the sum of its covalent radii, and isn't a bond where anions lie between two metals.", "known_errors": "These ideal interfaces miss our marks against measured ones, which are rough, oxidised and full of defects. Our 52 barriers with HSE06's edges are a mean of 0.6 eV (28%) off, counting three that we couldn't calculate as wholly wrong, and their changes between electrodes 0.47 eV (94%), with 71% of signs right. In GaN the Fermi level always came out too near the valence band, by up to 1.2 eV. In our own tests, HSE06 in the whole stack differed from its edges alone by a mean of 0.15 eV, and by up to 0.7 (25%). An electrode twice as thick moved two stacks' barriers by up to 0.07 eV (3%), and Quantum ESPRESSO matched VASP's PBEsol barriers to a mean of 0.01 eV (under 1%). The barriers' changes on switching also miss our mark. Eight are a mean of 0.7 eV (130%) from measured ones, which is worse than guessing no change. SrRuO₃'s screening length on BaTiO₃ is 2.1 and 3.4 times two measured ones. An electrode twice as thick moved two stacks' changes by 0.05 eV (14 and 10%). The four built-in voltages that we checked against measurements were a mean of 1.3 V (about 190%) off, and two had the wrong sign. These energies have no measured values to be checked against. Faces of nearly the same energy can have very different barriers, and the search can miss a lower one. Between HfO₂, Hf₀.₅Zr₀.₅O₂ and ZrO₂ on one electrode, beyond the usual shift between those films, 30% of the barriers differed by over 0.25 eV (14% of their mean), and the worst by 2.5 eV, which can reverse the change on switching. So such a difference may come from the face that was found, and not from the film or electrode.", "numerical_checks": {"polarised_upwards": "The relaxation took 6 DFT points, and left a largest force of 0.049 eV/Å. With the faces' tails fitted, r²SCAN+rVV10's voltage across the film, as the top's barrier less the bottom's, is -0.34 V, where a plain line gives -0.47. A single point with spin, repeated with a tighter tolerance as it hadn't settled, ended with no moment over 0.05 µB. A finer k-mesh moves PBEsol's barriers by up to 0.015 eV (0.3% of its gap), and the voltage across the film from -0.279 to -0.309 V (by 11%).", "polarised_downwards": "The relaxation took 7 DFT points, and left a largest force of 0.020 eV/Å. With the faces' tails fitted, r²SCAN+rVV10's voltage across the film, as the top's barrier less the bottom's, is -0.56 V, where a plain line gives -0.37. A single point with spin ended with no moment over 0.05 µB. A finer k-mesh moves PBEsol's barriers by up to 0.030 eV (0.7% of its gap), and the voltage across the film from -0.518 to -0.513 V (by 1%)."}, "the_film's_bulk": {"lattice": "stress-free", "atoms_in_its_cell": 12, "that_cell's_r²SCAN+rVV10_edges_A": [5.221, 5.012, 5.035], "angles_deg": [90.0, 90.0, 90.0], "gaps_eV": {"r²SCAN+rVV10": 4.95, "PBEsol": 4.36, "LDA": 4.28, "RPBE": 4.54, "TASK": 5.82, "HSE06": 6.12}, "the_polar_phase's_r²SCAN+rVV10_polarisation_across_the_film_uC_per_cm2": 54.8, "its_PBEsol_optical_permittivity": 5.0}, "the_electrodes": {"crystal": "bcc W", "face": "W(110)", "r²SCAN+rVV10_bulk_a_b_c_A": [3.153, 3.153, 3.153], "principal_strains_to_fit_the_film_percent": [1.7, -0.1], "atomic_planes": 5, "atoms_in_its_first_plane": {"W": 11}}, "on_switching": {"about": "Each polarity has its own lowest interfaces, so these include any change in their bonding or registry, which a real electrode may not follow. The effective screening length is ε₀ times the barrier's change over the displacement field's, and is negative where that bonding outweighs the imperfect screening.", "the_bottom_electrode": {"electron_barrier_with_the_polarisation_pointing_away_less_towards_it_eV": {"r²SCAN+rVV10": -0.63, "PBEsol": -0.59, "LDA": -0.58, "RPBE": -0.6, "TASK": -0.69, "the_methods_agree_in_sign": "yes", "PBEsol_on_a_finer_k-mesh": -0.54}, "r²SCAN+rVV10_effective_screening_length_A": -0.05}, "the_top_electrode": {"electron_barrier_with_the_polarisation_pointing_away_less_towards_it_eV": {"r²SCAN+rVV10": 0.41, "PBEsol": 0.35, "LDA": 0.33, "RPBE": 0.37, "TASK": 0.5, "the_methods_agree_in_sign": "yes", "PBEsol_on_a_finer_k-mesh": 0.34}, "r²SCAN+rVV10_effective_screening_length_A": 0.033}, "built-in_voltage_as_the_top's_electron_barrier_less_the_bottom's_interpolated_to_no_displacement_field_V": {"r²SCAN+rVV10": -0.44, "PBEsol": -0.39, "LDA": -0.38, "RPBE": -0.4, "TASK": -0.48, "the_methods_agree_in_sign": "yes"}, "mean_of_the_two_electron_barriers_upwards_less_downwards_eV": {"r²SCAN+rVV10": -0.52, "PBEsol": -0.47, "LDA": -0.46, "RPBE": -0.48, "TASK": -0.6, "the_methods_agree_in_sign": "yes"}, "energy_polarised_upwards_less_downwards_J_per_m2": {"r²SCAN+rVV10": 0.14, "PBEsol": 0.09, "LDA": 0.04, "RPBE": 0.25, "the_methods_agree_in_sign": "yes", "PBEsol_on_a_finer_k-mesh": 0.08}, "r²SCAN+rVV10_voltage_on_the_top_electrode_that_would_make_both_equally_stable_to_first_order_V": -0.13}, "what_the_change_does": {"about": "These are against the same capacitor with no change. The changed face was searched afresh, so they include any change in its reconstruction or registry, which can outweigh a small change's own effect. The O goes to O₂ and the N comes from N₂ at 0 K, with no zero-point energy or correction of the molecule's binding.", "without_the_change": "It stays polar, with 107% of the bulk's polarisation across its middle.", "polarised_upwards": {"outcome": "It stays polar, with 94% of the bulk's polarisation across its middle.", "shift_of_the_top's_electron_barrier_eV": {"r²SCAN+rVV10": -0.98, "PBEsol": -0.88, "LDA": -0.85, "RPBE": -0.9, "TASK": -1.08, "the_methods_agree_in_sign": "yes"}, "energy_of_the_change_eV_for_each_atom_replaced": {"r²SCAN+rVV10": 2.22, "PBEsol": 1.98, "LDA": 2.04, "RPBE": 2.25, "the_methods_agree_in_sign": "yes", "PBEsol_on_a_finer_k-mesh": 2.01}}, "polarised_downwards": {"outcome": "It stays polar, with 108% of the bulk's polarisation across its middle.", "shift_of_the_top's_electron_barrier_eV": {"r²SCAN+rVV10": -0.08, "PBEsol": -0.08, "LDA": -0.07, "RPBE": -0.08, "TASK": -0.07, "the_methods_agree_in_sign": "yes"}, "energy_of_the_change_eV_for_each_atom_replaced": {"r²SCAN+rVV10": 1.99, "PBEsol": 1.84, "LDA": 1.98, "RPBE": 1.85, "the_methods_agree_in_sign": "yes", "PBEsol_on_a_finer_k-mesh": 1.88}}}, "polarised_upwards": {"outcome": "It stays polar, with 94% of the bulk's polarisation across its middle.", "between_the_outermost_cation_planes_A": 17.5, "barriers_at_the_bottom_and_top_eV": {"HSE06's edges on r²SCAN+rVV10's line-up": {"for_electrons": [2.15, 1.81], "for_holes": [3.98, 4.32]}, "r²SCAN+rVV10": {"for_electrons": [1.72, 1.38], "for_holes": [3.23, 3.57]}, "PBEsol": {"for_electrons": [1.46, 1.18], "for_holes": [2.91, 3.19]}, "LDA": {"for_electrons": [1.38, 1.11], "for_holes": [2.9, 3.18]}, "RPBE": {"for_electrons": [1.58, 1.28], "for_holes": [2.97, 3.27]}, "TASK": {"for_electrons": [2.17, 1.78], "for_holes": [3.66, 4.04]}, "PBEsol_on_a_finer_k-mesh": {"for_electrons": [1.47, 1.16], "for_holes": [2.9, 3.21]}}, "upward_field_in_the_film_MV_per_cm": {"r²SCAN+rVV10": -2.0, "PBEsol": -1.6, "LDA": -1.6, "RPBE": -1.7, "TASK": -2.2}, "r²SCAN+rVV10_in_the_middle": {"upward_polarisation_of_its_structure_at_no_field_uC_per_cm2": 51.4, "upward_displacement_field_uC_per_cm2": 50.5, "strain_across_the_film_percent": 0.0}, "r²SCAN+rVV10_cation_planes_from_the_bottom": {"height_A": [0.0, 2.49, 5.02, 7.54, 10.06, 12.57, 15.1, 17.5], "cations'_offset_above_their_layer's_anions_A": [null, 0.26, 0.27, 0.27, 0.28, 0.27, 0.27, null], "that_offset_in_the_bulk_A": [0.29, 0.29, 0.29, 0.29, 0.29, 0.29, 0.29, 0.29], "states_at_the_Fermi_level_per_eV_and_cation": [0.11, 0.0063, 0.00036, 3e-05, 6.8e-05, 0.0011, 0.015, 0.16], "cations'_mean_Bader_charge_e": [2.43, 2.66, 2.66, 2.66, 2.66, 2.65, 2.64, 2.24]}, "r²SCAN+rVV10_interfaces": {"bottom": {"outermost_cations_to_the_electrode's_first_plane_A": 2.77, "that_plane's_buckling_A": 0.25, "outermost_non-metals'_heights_beyond_those_cations_A": {"O": [1.09, 1.16, 1.18, 1.32, 1.33, 1.47]}, "contacts_from_the_film_to_the_electrode": [{"pair": "O–W", "per_nm2": 19.1, "shortest_and_mean_A": [2.06, 2.19]}, {"pair": "Hf–W", "per_nm2": 29.3, "shortest_and_mean_A": [2.93, 3.44]}], "Bader_charge_of_the_electrode's_nearer_half_e_per_nm2": 3.06, "outermost_non-metals'_mean_Bader_charges_e": {"O": -1.26}, "search": "PET-MAD relaxed 192 structures, and DFT tried 4. In J/m² over the chosen one they had 0.00, 0.03, 0.07, 0.11 in r²SCAN+rVV10, roughly, and 0.00, 0.03, 0.05, 0.09 on PET-MAD."}, "top": {"outermost_cations_to_the_electrode's_first_plane_A": 2.49, "that_plane's_buckling_A": 0.33, "outermost_non-metals'_heights_beyond_those_cations_A": {"N": [1.0, 1.04, 1.28], "O": [0.23, 0.32, 1.05]}, "contacts_from_the_film_to_the_electrode": [{"pair": "N–W", "per_nm2": 11.5, "shortest_and_mean_A": [2.09, 2.17]}, {"pair": "O–W", "per_nm2": 6.4, "shortest_and_mean_A": [2.17, 2.2]}, {"pair": "Hf–W", "per_nm2": 30.6, "shortest_and_mean_A": [2.77, 3.22]}], "the_film_is_reconstructed_here": "Its atoms under the outermost cations lie up to 0.6 Å from the bulk's sites.", "Bader_charge_of_the_electrode's_nearer_half_e_per_nm2": 1.95, "outermost_non-metals'_mean_Bader_charges_e": {"N": -1.55, "O": -1.28}, "search": "PET-MAD relaxed 192 structures, and DFT tried 4. In J/m² over the chosen one they had 0.04, 0.00, 0.08, 0.11 in r²SCAN+rVV10, roughly, and -0.02, 0.00, 0.04, 0.08 on PET-MAD."}}, "r²SCAN+rVV10_structure": {"formula": "O93Hf48N3W55", "cell_A": [[5.221, 0.0, 0.0], [0.0, 15.035, 0.0], [-1.507, -5.713, 31.611]], "only_these_atoms_are_printed": "those from 0.7 Å inside the outermost cations' planes to 3.7 Å outside", "atoms_x_y_z_A": "W 0.62 14.55 -2.91; W 3.37 13.07 -2.89; W 2.08 6.26 -2.88; W 4.89 4.95 -2.83; W 3.84 10.51 -2.81; W 2.42 3.44 -2.74; W 1.49 9.15 -2.72; W 0.95 11.77 -2.71; W 2.94 0.77 -2.70; W 0.00 2.07 -2.69; W 4.35 7.58 -2.65; O 1.33 4.89 -1.47; O 4.10 3.66 -1.33; O 3.32 9.12 -1.32; O 0.66 13.35 -1.18; O 3.23 14.25 -1.16; O 0.57 8.29 -1.09; Hf 5.00 14.93 -0.06; Hf 2.40 7.61 -0.03; Hf 2.38 12.64 -0.02; Hf 5.02 9.98 -0.01; Hf 2.54 2.51 0.03; Hf 5.06 4.98 0.09; O 0.78 1.58 0.63; Hf 4.99 2.46 17.46; Hf 2.40 0.06 17.47; Hf 5.21 12.23 17.47; Hf 2.76 5.10 17.48; Hf 0.13 7.75 17.51; Hf 2.80 9.86 17.62; O 2.02 7.01 17.73; O 4.63 5.88 17.82; N 4.73 10.26 18.51; O 4.11 0.69 18.55; N 1.91 11.62 18.55; N 3.61 3.51 18.78; W 1.93 7.38 19.86; W 3.73 11.67 19.88; W 1.19 10.16 19.91; W 0.63 0.68 19.94; W 1.14 12.99 19.96; W 4.78 6.13 19.98; W 2.92 1.96 20.00; W 4.17 8.77 20.03; W 3.49 14.28 20.06; W 0.07 3.44 20.14; W 2.46 4.61 20.19"}}, "polarised_downwards": {"outcome": "It stays polar, with 108% of the bulk's polarisation across its middle.", "between_the_outermost_cation_planes_A": 17.52, "barriers_at_the_bottom_and_top_eV": {"HSE06's edges on r²SCAN+rVV10's line-up": {"for_electrons": [2.78, 2.22], "for_holes": [3.39, 3.94]}, "r²SCAN+rVV10": {"for_electrons": [2.36, 1.8], "for_holes": [2.64, 3.2]}, "PBEsol": {"for_electrons": [2.04, 1.52], "for_holes": [2.37, 2.89]}, "LDA": {"for_electrons": [1.96, 1.44], "for_holes": [2.37, 2.88]}, "RPBE": {"for_electrons": [2.18, 1.65], "for_holes": [2.41, 2.94]}, "TASK": {"for_electrons": [2.86, 2.28], "for_holes": [3.01, 3.59]}, "PBEsol_on_a_finer_k-mesh": {"for_electrons": [2.01, 1.5], "for_holes": [2.4, 2.91]}}, "upward_field_in_the_film_MV_per_cm": {"r²SCAN+rVV10": -3.2, "PBEsol": -3.0, "LDA": -2.9, "RPBE": -3.0, "TASK": -3.3}, "r²SCAN+rVV10_in_the_middle": {"upward_polarisation_of_its_structure_at_no_field_uC_per_cm2": -59.4, "upward_displacement_field_uC_per_cm2": -60.9, "strain_across_the_film_percent": -0.3}, "r²SCAN+rVV10_cation_planes_from_the_bottom": {"height_A": [0.0, 2.48, 4.98, 7.49, 10.0, 12.51, 15.03, 17.52], "cations'_offset_above_their_layer's_anions_A": [null, -0.32, -0.32, -0.31, -0.31, -0.31, -0.3, null], "that_offset_in_the_bulk_A": [-0.29, -0.29, -0.29, -0.29, -0.29, -0.29, -0.29, -0.29], "states_at_the_Fermi_level_per_eV_and_cation": [0.24, 0.0085, 0.00062, 5.3e-05, 2.1e-05, 0.00028, 0.0035, 0.088], "cations'_mean_Bader_charge_e": [2.28, 2.65, 2.66, 2.66, 2.65, 2.65, 2.65, 2.44]}, "r²SCAN+rVV10_interfaces": {"bottom": {"outermost_cations_to_the_electrode's_first_plane_A": 2.55, "that_plane's_buckling_A": 0.35, "outermost_non-metals'_heights_beyond_those_cations_A": {"O": [0.28, 0.31, 0.41, 0.45, 0.51, 0.87]}, "contacts_from_the_film_to_the_electrode": [{"pair": "O–W", "per_nm2": 8.9, "shortest_and_mean_A": [2.02, 2.11]}, {"pair": "Hf–W", "per_nm2": 30.6, "shortest_and_mean_A": [2.82, 3.27]}], "Bader_charge_of_the_electrode's_nearer_half_e_per_nm2": -0.17, "outermost_non-metals'_mean_Bader_charges_e": {"O": -1.26}, "search": "PET-MAD relaxed 192 structures, and DFT tried 4. In J/m² over the chosen one they had 0.00, 0.09, 0.09, 0.14 in r²SCAN+rVV10, roughly, and 0.00, 0.10, 0.14, 0.21 on PET-MAD."}, "top": {"outermost_cations_to_the_electrode's_first_plane_A": 2.84, "that_plane's_buckling_A": 0.29, "outermost_non-metals'_heights_beyond_those_cations_A": {"N": [1.45, 1.49, 1.57], "O": [1.23, 1.25, 1.66]}, "contacts_from_the_film_to_the_electrode": [{"pair": "O–W", "per_nm2": 8.9, "shortest_and_mean_A": [2.05, 2.16]}, {"pair": "N–W", "per_nm2": 11.5, "shortest_and_mean_A": [2.06, 2.13]}, {"pair": "Hf–W", "per_nm2": 29.3, "shortest_and_mean_A": [2.86, 3.5]}], "Bader_charge_of_the_electrode's_nearer_half_e_per_nm2": 4.22, "outermost_non-metals'_mean_Bader_charges_e": {"N": -1.49, "O": -1.24}, "search": "PET-MAD relaxed 192 structures, and DFT tried 4. In J/m² over the chosen one they had 0.00, 0.10, 0.13, 0.14 in r²SCAN+rVV10, roughly, and 0.00, 0.06, 0.09, 0.10 on PET-MAD."}}, "r²SCAN+rVV10_structure": {"formula": "O93Hf48N3W55", "cell_A": [[5.221, 0.0, 0.0], [0.0, 15.035, 0.0], [-1.582, 2.632, 31.759]], "only_these_atoms_are_printed": "those from 0.7 Å inside the outermost cations' planes to 3.7 Å outside", "atoms_x_y_z_A": "W 4.96 1.90 -2.74; W 2.64 0.56 -2.71; W 1.57 6.02 -2.60; W 3.69 10.12 -2.58; W 0.79 11.47 -2.58; W 1.16 8.73 -2.58; W 3.89 7.36 -2.56; W 2.02 3.24 -2.47; W 4.49 4.69 -2.42; W 0.34 14.29 -2.41; W 3.10 12.81 -2.39; O 3.73 8.74 -0.87; O 1.10 8.84 -0.51; O 1.88 3.24 -0.45; O 4.43 4.34 -0.41; O 0.50 14.28 -0.31; O 3.12 13.05 -0.28; Hf 2.42 10.24 -0.06; Hf 5.12 7.36 -0.02; Hf 5.06 12.40 0.00; Hf 2.53 5.09 0.02; Hf 5.19 2.51 0.03; Hf 2.45 14.94 0.04; O 4.51 13.43 16.85; O 1.93 9.10 16.85; O 4.50 3.36 16.86; O 4.52 8.39 16.87; O 1.88 4.04 16.87; Hf 0.19 0.12 17.44; Hf 2.77 12.45 17.52; Hf 2.80 7.39 17.53; Hf 0.10 5.04 17.53; Hf 0.25 10.07 17.54; Hf 2.78 2.36 17.54; O 3.90 0.76 18.75; O 1.22 1.65 18.77; N 1.42 11.39 18.97; N 3.96 5.91 19.01; N 1.29 7.28 19.08; O 0.77 14.12 19.18; W 2.54 10.06 20.24; W 4.88 11.25 20.26; W 0.15 8.60 20.31; W 0.48 5.85 20.34; W 4.25 14.08 20.35; W 2.00 12.81 20.35; W 1.04 3.19 20.35; W 3.35 4.44 20.37; W 2.99 7.27 20.38; W 3.89 1.85 20.49; W 1.49 0.48 20.53"}}, "run_times": ["r²SCAN+rVV10 relaxation of the film's bulk crystal in VASP (12 atoms): 678 s on 32 vCPUs (AMD EPYC).", "r²SCAN+rVV10, PBEsol, LDA, RPBE, TASK band edges of the film's bulk crystal in VASP (12 atoms): 100 s on 32 vCPUs (AMD EPYC).", "HSE06 band edges of the film's bulk crystal in VASP (12 atoms): 1,671 s on 32 vCPUs (AMD EPYC).", "r²SCAN+rVV10 Berry phases and PBEsol optical permittivity of the film's bulk crystal in VASP (12 atoms): 1,045 s on 32 vCPUs (AMD EPYC).", "r²SCAN+rVV10 relaxation of an electrode's bulk crystal in VASP (2 atoms): 181 s on 16 vCPUs (AMD EPYC).", "r²SCAN+rVV10 relaxation and single points of a molecule in VASP, 2 runs (2 atoms): 178 to 313 s each on 16 vCPUs (AMD EPYC).", "search for an interface's structure with the learned potential PET-MAD, 4 runs (127 atoms): 531 to 956 s each on 32 vCPUs (AMD EPYC, Intel Xeon).", "first relaxation of a capacitor with the learned potential PET-MAD, 18 runs (163 to 199 atoms): 16 to 66 s each on 8 vCPUs (AMD EPYC, Intel Xeon).", "r²SCAN+rVV10 relaxation of a capacitor in VASP, with steps from PET-MAD, 18 runs (163 to 199 atoms): 1,490 to 6,498 s each on 32 vCPUs (AMD EPYC, Intel Xeon).", "r²SCAN+rVV10 single point of a capacitor in VASP, with Bader charges by critic2, 3 runs (199 atoms): 1,097 to 1,330 s each on 32 vCPUs (AMD EPYC, Intel Xeon).", "PBEsol, LDA, RPBE single points of a capacitor in VASP, 3 runs (199 atoms): 1,199 to 2,565 s each on 32 vCPUs (AMD EPYC, Intel Xeon).", "PBEsol single point of a capacitor in VASP, 3 runs (199 atoms): 1,037 to 1,872 s each on 32 vCPUs (AMD EPYC, Intel Xeon).", "r²SCAN+rVV10 single point of a capacitor with spin in VASP, 3 runs (199 atoms): 3,457 to 4,148 s each on 32 vCPUs (AMD EPYC, Intel Xeon).", "tighter r²SCAN+rVV10 single point of a capacitor with spin in VASP (199 atoms): 3,855 s on 32 vCPUs (Intel Xeon).", "TASK single point of a capacitor in VASP, 3 runs (199 atoms): 1,234 to 2,161 s each on 32 vCPUs (AMD EPYC).", "r²SCAN+rVV10 band edges and Berry phase of a crystal that repeats the film's middle in VASP, 3 runs (12 atoms): 71 to 132 s each on 32 vCPUs (AMD EPYC, Intel Xeon)."]}